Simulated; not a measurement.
{"formula": "Rb2LaInBr6", "space_group": "P2_1/c", "property": "orbital make-up of the electronic states", "method": {"name": "r²SCAN+rVV10, with Löwdin's projections of the states", "program": "our DFT code", "known_error": "In our tests on 61 crystals, our DFT code and VASP agreed within 0.05 eV on a centre and 1 point on a share nine times in ten, but another choice of orbitals often changes a share by 10 to 60% of itself, and typically moves a centre by 0.1 eV, or by 0.3 for an early metal's d and 0.7 for a metal's p."}, "notes": ["Our DFT code projects the states on free atoms' orbitals, made orthogonal by Löwdin's method, and our own script averages over energy, so counts and shares are approximate.", "A shell's centre is the mean energy of the middle 80% of its filled states, over all its element's atoms, and its marks are the means around their 10% and 90% points. Its count includes its share of the bonds, so a formally empty shell has one too.", "Energies are from the valence-band top, and states are counted down to −12 eV, or −17 for Rb 4p, La 5d, In 5s, In 5p and Br 4p. A shell may have gaps between its marks, so its centre is a mean and needn't be a level. Weight in a distant band can pull a mark far out, and the centre too.", "The shares of the highest filled and the lowest empty state are means over any states that are degenerate with them. Those within 0.3 eV can differ, since a flatter band nearby can outweigh that state.", "The rest of the states lies in shells that aren't named, such as most elements' outer s, or in no orbital, as between the atoms. Most metals' empty p shells aren't projected on, so their neighbours' counts and shares take in part of that weight.", "The d shell of La is wide enough to take in part of the neighbours' states, so its weight in the filled states can be too high.", "The f shell of La is empty in the free atom, so its count is mixed in from other states, and its weight in the filled states depends much on the projection.", "r²SCAN puts the empty f levels of La too low, so their share of the lowest empty states can be too high.", "These states are calculated without spin–orbit coupling, which would split Br 4p, In 5p and Rb 4p.", "The remaining notes are on the crystal's structure and ground state.", "The gap of a halide in r²SCAN+rVV10 is typically 25 to 35% too narrow, by our tests."], "values": {"filled_shells": {"Rb 4p": {"electrons_per_atom": 6.0, "centre_eV": -10.19, "lower_mark_eV": -10.2, "upper_mark_eV": -10.1}, "La 5d": {"electrons_per_atom": 1.6, "centre_eV": null, "lower_mark_eV": null, "upper_mark_eV": -1.8}, "La 4f": {"electrons_per_atom": 0.2, "centre_eV": -1.84, "lower_mark_eV": -2.4, "upper_mark_eV": -0.7}, "In 5s": {"electrons_per_atom": 1.9, "centre_eV": -2.23, "lower_mark_eV": -4.3, "upper_mark_eV": -0.1}, "In 5p": {"electrons_per_atom": 0.9, "centre_eV": null, "lower_mark_eV": null, "upper_mark_eV": -2.1}, "Br 4p": {"electrons_per_atom": 5.5, "centre_eV": -2.19, "lower_mark_eV": -3.1, "upper_mark_eV": -1.6}}, "shares_within_0.3_eV_of_the_valence_band_top_percent": {"Br 4p": 46, "In 5s": 45, "La 5d": 3, "La 4f": 1, "the rest": 4}, "shares_within_0.3_eV_of_the_conduction_band_bottom_percent": {"La 4f": 93, "In 5p": 2, "La 5d": 2, "Br 4p": 1, "the rest": 2}, "shares_of_the_highest_filled_state_percent": {"Br 4p": 49, "In 5s": 46, "La 4f": 3, "the rest": 3}, "shares_of_the_lowest_empty_state_percent": {"La 4f": 94, "In 5p": 4, "the rest": 2}}, "structure": {"cell": {"a": 7.722, "b": 8.71, "c": 13.273, "beta": 121.57}, "sites": [["Rb", "4e", 0.2985, 0.0952, 0.7531], ["La", "2a", 0, 0, 0], ["In", "2d", 0.5, 0, 0.5], ["Br", "4e", 0.1054, 0.0502, 0.2438], ["Br", "4e", 0.2266, 0.7084, 0.0676], ["Br", "4e", 0.3675, 0.1708, 0.053]], "relaxed_in": "r²SCAN+rVV10", "starting_structure": "a calculated one from the Alexandria database"}, "ground_state": {"method": "r²SCAN+rVV10", "program": "our DFT code", "energy_above_hull_meV_per_atom": 63, "magnetic_order": "none"}, "notes_on_the_results": {"notes": ["Part of La 5d lies far down, among the s bands, which pull its lower mark down to −13.9 eV, and can pull its centre too, which comes out at −3.75 eV, so neither is given as a value.", "Part of In 5p lies far down, among the s bands, which pull its lower mark down to −14.3 eV, and can pull its centre too, which comes out at −4.59 eV, so neither is given as a value.", "The highest energy at which Rb 4p holds most of the states is −10.13 eV, and the next band begins 5.75 eV above that."]}, "run_times": {"this_property": ["Our DFT code, r²SCAN+rVV10 single point with density of states (20 atoms, 36 k-points, 280-point k-mesh for the density of states): 97 s on 16 vCPUs (Intel Xeon)."]}}